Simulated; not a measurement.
{"series": "A metal's adatom takes a ligand from the terrace and desorbs (the metal and its face: Mo on Mo(110); the element that it takes: F; the atoms of that element that it already has: 1; its other ligands, which are O atoms: 2)", "what_changes": "the atoms of that element on the cell's terrace", "about": "These values are gathered from the members' own records, and the series may have further members that aren't given here. A pair of members is compared in the methods that have both. The methods disagree on it if two put it in opposite orders, each by more than any stated margin, and it's otherwise too close to tell if one is within that margin. Signs are counted likewise. A percentage is null where the mean size is within the margin. Agreement between methods doesn't show that they're right.", "quantities": [{"quantity": "the barrier to the ligand's uptake, from the lowest earlier minimum, in eV", "methods_and_checks": ["Plane-wave PAW DFT on slabs in the DFT code, with no zero-point terms. A learned potential proposed the structures, r²SCAN+rVV10 converged them, and any other method is a single point on those. This sort of step hasn't been checked against measurements. In a related check of 14 measured bonds of H, O, Cl and I atoms to metals, r²SCAN+rVV10 overbound by a mean 12% (28% in the four with a halogen), where RPBE erred by 5%. RPBE has no dispersion term, so can put a state that dispersion binds, as it does a large adsorbed molecule, far too high. The methods' agreement is therefore also counted without it. Each member's path starts from just one arrangement. So a difference of several tenths of an eV, or as much as a barrier itself, may only reflect the side from which the ligand comes, or a missed path."], "members": [{"member": "1", "note": "One of its adsorbed product's ligands still sits in a hollow of the terrace. The barrier counts from before a move of 2.7 Å to the path's start, whose own saddle wasn't located. Its path ends 0.23 eV above the lowest adsorbed product found. ", "r²SCAN+rVV10": 0.84, "rev-vdW-DF2": 0.81, "RPBE": 0.74}, {"member": "4", "note": "Its own record lists a doubt. It counts from a form of the surface 0.50 eV below the prepared one. One of its adsorbed product's ligands still sits in a hollow of the terrace. Its path ends 0.50 eV above the lowest adsorbed product found.", "r²SCAN+rVV10": 0.9, "rev-vdW-DF2": 0.78, "RPBE": 0.79}, {"member": "9", "note": "Only a part of the step has a saddle. One of its adsorbed product's ligands still sits in a hollow of the terrace."}], "agreement": {"margin": 0.03, "all methods but RPBE": {"on_each_member's_sign": {"agree": 2, "disagree": 0}, "on_each_pair's_order": {"agree": 0, "disagree": 0, "too_close_to_tell": 1}}, "all methods": {"on_each_member's_sign": {"agree": 2, "disagree": 0}, "on_each_pair's_order": {"agree": 0, "disagree": 0, "too_close_to_tell": 1}}, "rev-vdW-DF2 against r²SCAN+rVV10": {"on_each_member's_sign": {"agree": 2, "disagree": 0}, "on_each_pair's_order": {"agree": 0, "disagree": 0, "too_close_to_tell": 1}, "mean_difference": -0.075, "mean_absolute_difference_as_percent_of_the_mean_size": 8.6, "mean_absolute_difference_in_changes_between_members_as_percent_of_their_mean_size": 150.0}, "RPBE against r²SCAN+rVV10": {"on_each_member's_sign": {"agree": 2, "disagree": 0}, "on_each_pair's_order": {"agree": 1, "disagree": 0}, "mean_difference": -0.105, "mean_absolute_difference_as_percent_of_the_mean_size": 12.1, "mean_absolute_difference_in_changes_between_members_as_percent_of_their_mean_size": 16.7}}}, {"quantity": "the reaction energy of the ligand's uptake, to the lowest adsorbed product found, in eV", "methods_and_checks": ["Plane-wave PAW DFT on slabs in the DFT code, with no zero-point terms. A learned potential proposed the structures, r²SCAN+rVV10 converged them, and any other method is a single point on those. This sort of step hasn't been checked against measurements. In a related check of 14 measured bonds of H, O, Cl and I atoms to metals, r²SCAN+rVV10 overbound by a mean 12% (28% in the four with a halogen), where RPBE erred by 5%. RPBE has no dispersion term, so can put a state that dispersion binds, as it does a large adsorbed molecule, far too high. The methods' agreement is therefore also counted without it."], "members": [{"member": "1", "note": "One of its adsorbed product's ligands still sits in a hollow of the terrace.", "r²SCAN+rVV10": 0.45, "rev-vdW-DF2": 0.34, "RPBE": 0.21}, {"member": "4", "note": "Its own record lists a doubt. It counts from a form of the surface 0.50 eV below the prepared one. One of its adsorbed product's ligands still sits in a hollow of the terrace.", "r²SCAN+rVV10": 0.4, "rev-vdW-DF2": 0.26, "RPBE": 0.11}, {"member": "9", "note": "Its own record lists a doubt. One of its adsorbed product's ligands still sits in a hollow of the terrace.", "r²SCAN+rVV10": 0.28, "rev-vdW-DF2": 0.17, "RPBE": 0.1}], "agreement": {"margin": 0.03, "all methods but RPBE": {"on_each_member's_sign": {"agree": 3, "disagree": 0}, "on_each_pair's_order": {"agree": 3, "disagree": 0}}, "all methods": {"on_each_member's_sign": {"agree": 3, "disagree": 0}, "on_each_pair's_order": {"agree": 2, "disagree": 0, "too_close_to_tell": 1}}, "rev-vdW-DF2 against r²SCAN+rVV10": {"on_each_member's_sign": {"agree": 3, "disagree": 0}, "on_each_pair's_order": {"agree": 3, "disagree": 0}, "mean_difference": -0.12, "mean_absolute_difference_as_percent_of_the_mean_size": 31.9, "mean_absolute_difference_in_changes_between_members_as_percent_of_their_mean_size": 17.6}, "RPBE against r²SCAN+rVV10": {"on_each_member's_sign": {"agree": 3, "disagree": 0}, "on_each_pair's_order": {"agree": 2, "disagree": 0, "too_close_to_tell": 1}, "mean_difference": -0.237, "mean_absolute_difference_as_percent_of_the_mean_size": 62.8, "mean_absolute_difference_in_changes_between_members_as_percent_of_their_mean_size": 64.7}}}, {"quantity": "the desorption energy of the lowest adsorbed product found, in eV", "methods_and_checks": ["Plane-wave PAW DFT on slabs in the DFT code, with no zero-point terms. A learned potential proposed the structures, r²SCAN+rVV10 converged them, and any other method is a single point on those. This sort of step hasn't been checked against measurements. In a related check of 14 measured bonds of H, O, Cl and I atoms to metals, r²SCAN+rVV10 overbound by a mean 12% (28% in the four with a halogen), where RPBE erred by 5%. RPBE has no dispersion term, so can put a state that dispersion binds, as it does a large adsorbed molecule, far too high. The methods' agreement is therefore also counted without it."], "members": [{"member": "1", "note": "One of its adsorbed product's ligands still sits in a hollow of the terrace.", "r²SCAN+rVV10": 4.54, "rev-vdW-DF2": 4.06, "RPBE": 2.5}, {"member": "4", "note": "Its own record lists a doubt. One of its adsorbed product's ligands still sits in a hollow of the terrace.", "r²SCAN+rVV10": 4.74, "rev-vdW-DF2": 4.2, "RPBE": 2.62}, {"member": "9", "note": "Its own record lists a doubt. One of its adsorbed product's ligands still sits in a hollow of the terrace.", "r²SCAN+rVV10": 3.95, "rev-vdW-DF2": 3.2, "RPBE": 1.27}], "agreement": {"margin": 0.03, "all methods but RPBE": {"on_each_member's_sign": {"agree": 3, "disagree": 0}, "on_each_pair's_order": {"agree": 3, "disagree": 0}}, "all methods": {"on_each_member's_sign": {"agree": 3, "disagree": 0}, "on_each_pair's_order": {"agree": 3, "disagree": 0}}, "rev-vdW-DF2 against r²SCAN+rVV10": {"on_each_member's_sign": {"agree": 3, "disagree": 0}, "on_each_pair's_order": {"agree": 3, "disagree": 0}, "mean_difference": -0.59, "mean_absolute_difference_as_percent_of_the_mean_size": 13.4, "mean_absolute_difference_in_changes_between_members_as_percent_of_their_mean_size": 34.2}, "RPBE against r²SCAN+rVV10": {"on_each_member's_sign": {"agree": 3, "disagree": 0}, "on_each_pair's_order": {"agree": 3, "disagree": 0}, "mean_difference": -2.28, "mean_absolute_difference_as_percent_of_the_mean_size": 51.7, "mean_absolute_difference_in_changes_between_members_as_percent_of_their_mean_size": 81.0}}}, {"quantity": "the reaction energy, to the product in the gas, in eV", "methods_and_checks": ["Plane-wave PAW DFT on slabs in the DFT code, with no zero-point terms. A learned potential proposed the structures, r²SCAN+rVV10 converged them, and any other method is a single point on those. This sort of step hasn't been checked against measurements. In a related check of 14 measured bonds of H, O, Cl and I atoms to metals, r²SCAN+rVV10 overbound by a mean 12% (28% in the four with a halogen), where RPBE erred by 5%. RPBE has no dispersion term, so can put a state that dispersion binds, as it does a large adsorbed molecule, far too high. The methods' agreement is therefore also counted without it."], "members": [{"member": "1", "note": "One of its adsorbed product's ligands still sits in a hollow of the terrace.", "r²SCAN+rVV10": 4.99, "rev-vdW-DF2": 4.4, "RPBE": 2.71}, {"member": "4", "note": "Its own record lists a doubt. It counts from a form of the surface 0.50 eV below the prepared one. One of its adsorbed product's ligands still sits in a hollow of the terrace.", "r²SCAN+rVV10": 5.14, "rev-vdW-DF2": 4.47, "RPBE": 2.73}, {"member": "9", "note": "Its own record lists a doubt. One of its adsorbed product's ligands still sits in a hollow of the terrace.", "r²SCAN+rVV10": 4.24, "rev-vdW-DF2": 3.37, "RPBE": 1.37}], "agreement": {"margin": 0.03, "all methods but RPBE": {"on_each_member's_sign": {"agree": 3, "disagree": 0}, "on_each_pair's_order": {"agree": 3, "disagree": 0}}, "all methods": {"on_each_member's_sign": {"agree": 3, "disagree": 0}, "on_each_pair's_order": {"agree": 2, "disagree": 0, "too_close_to_tell": 1}}, "rev-vdW-DF2 against r²SCAN+rVV10": {"on_each_member's_sign": {"agree": 3, "disagree": 0}, "on_each_pair's_order": {"agree": 3, "disagree": 0}, "mean_difference": -0.71, "mean_absolute_difference_as_percent_of_the_mean_size": 14.8, "mean_absolute_difference_in_changes_between_members_as_percent_of_their_mean_size": 31.1}, "RPBE against r²SCAN+rVV10": {"on_each_member's_sign": {"agree": 3, "disagree": 0}, "on_each_pair's_order": {"agree": 2, "disagree": 0, "too_close_to_tell": 1}, "mean_difference": -2.52, "mean_absolute_difference_as_percent_of_the_mean_size": 52.6, "mean_absolute_difference_in_changes_between_members_as_percent_of_their_mean_size": 65.6}}}]}